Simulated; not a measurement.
{"formula": "Cr2Pd9Zn", "space_group": "P4/mmm", "property": "relaxed structure and formation energy", "method": {"name": "r²SCAN", "program": "dft", "known_error": "On magnetic metals in our tests, it missed measured formation enthalpies by 0.08 eV per atom and volumes by 2% on average. Its competing phases and elements may have used any of our builds. Put on one zero, their energies agreed within 0.13 meV per atom in nine of ten, but about one magnetic run in fifty ended in another state."}, "notes": ["A learned potential took the relaxation's first steps, and DFT finished it. No distortion of lower symmetry was looked for, except any that an order of spins or orbitals brings, so the crystal may be unstable against one.", "The hull is built from a list of measured and predicted phases of these elements, in the same method. Most of those were relaxed by a learned potential and then loosely by DFT, which in a few left the potential's cell as it was.", "In our tests the cohesive energies of 22 transition metals missed by 0.4 eV per atom on average, and a compound carries its elements' errors in proportion.", "The states at the Fermi level are averaged over about 0.1 eV.", "A label such as Pd1 counts that element's sites, in the structure's order.", "Our list of phases has no other structure of this formula, so none was compared.", "r²SCAN puts the magnetic metals Cr, Fe and Co too low in energy beside many of their compounds, so one that has been made can seem unstable, most of all where that element is among its competing phases. In our tests, the formation energies of CoSb, Co₂P, Zr₂Co, HfCo₂, FeGe, FeSi and Cr₃Si lay about 0.1 to 0.2 eV per atom above measured ones, but those of Pt's alloys with Cr or Fe (CrPt₃, FePt, FePt₃ and Fe₃Pt) lay about as far below.", "r²SCAN can give a metal moments that are too large, or that the real one lacks, and can choose the wrong order."], "structure": {"cell": {"a": 3.885, "c": 11.661}, "sites": [["Cr", "2g", 0, 0, 0.3318], ["Pd", "1c", 0.5, 0.5, 0], ["Pd", "2e", 0, 0.5, 0.5], ["Pd", "2h", 0.5, 0.5, 0.3332], ["Pd", "4i", 0, 0.5, 0.1659], ["Zn", "1a", 0, 0, 0]], "relaxed_in": "r²SCAN", "before_relaxation": {"source": "a calculated one from the Alexandria database", "space_group": "P4/mmm", "cell": {"a": 3.904, "c": 11.754}, "sites": [["Cr", "2g", 0, 0, 0.3328], ["Pd", "1c", 0.5, 0.5, 0], ["Pd", "2e", 0, 0.5, 0.5], ["Pd", "2h", 0.5, 0.5, 0.3343], ["Pd", "4i", 0, 0.5, 0.1685], ["Zn", "1a", 0, 0, 0]]}}, "values": {"formation_energy_eV_per_atom": -0.217, "energy_above_hull_meV_per_atom": 11, "cohesive_energy_eV_per_atom": 4.0, "band_gap_eV": 0.0, "states_at_fermi_level_per_eV_per_atom": 1.18, "unenhanced_sommerfeld_coefficient_mJ_per_K2_per_mol_of_atoms": 2.79, "density_g_per_cm3": 10.64, "volume_Å3_per_atom": 14.67, "magnetic_order": "antiferromagnetic", "kind_of_order_is_decided_in_this_method": true, "net_moment_μB_per_formula_unit": 0.0, "dimensions_of_bonding": 3, "is_polar": false, "nearest_neighbours_Å": {"Cr–Pd": 2.74, "Pd–Pd": 2.74, "Pd–Zn": 2.74}, "neighbours": {"Cr": "12 Pd (4 at 2.74, 4 at 2.75 and 4 at 2.76 Å) [cuboctahedron]", "Pd1": "8 Pd at 2.74 Å and 4 Zn at 2.75 Å [cuboctahedron]", "Pd2": "8 Pd at 2.75 Å and 4 Cr at 2.76 Å [cuboctahedron]", "Pd3": "4 Cr at 2.75 Å and 8 Pd at 2.75 Å [cuboctahedron]", "Pd4": "2 Cr at 2.74 Å, 8 Pd (2 at 2.74 and 6 at 2.75 Å) and 2 Zn at 2.74 Å [cuboctahedron]", "Zn": "12 Pd (8 at 2.74 and 4 at 2.75 Å) [cuboctahedron]"}, "shortest_distances_of_other_pairs_Å": {"Cr–Zn": 3.87, "Cr–Cr": 3.88, "Zn–Zn": 3.88}, "lowest_mixture_of_other_formulas": [{"formula": "CrPd3", "space_group": "Pm-3m", "share_of_atoms": 0.6, "formation_energy_eV_per_atom": -0.161, "structure_is_from": "the Materials Project"}, {"formula": "Pd2Zn", "space_group": "Pnma", "share_of_atoms": 0.25, "formation_energy_eV_per_atom": -0.48, "structure_is_from": "the Materials Project"}, {"formula": "CrPd8", "space_group": "I4/mmm", "share_of_atoms": 0.15, "formation_energy_eV_per_atom": -0.078, "structure_is_from": "OQMD"}], "energy_above_that_mixture_meV_per_atom": 11}, "notes_on_the_results": {"notes": ["The formation energy is relative to antiferromagnetic bcc Cr, fcc Pd (ferromagnetic in r²SCAN, unlike the real metal; the moments lower that metal by about 10 meV per Pd atom) and hcp Zn."]}, "run_times": {"relaxation_and_ground_state": ["The learned potential PET-OMat, first guess at the structure, which DFT may not use (12 atoms): 9 s on 4 vCPUs (Intel Xeon).", "r²SCAN single point, 3 runs (12 atoms, spin-polarised): from 16 s (50 k-points) to 35 s (256 k-points, light settings) on 4 vCPUs, summing to 77 s.", "r²SCAN single point, 12 runs (spin-polarised): from 14 s (24 atoms, 128 k-points, light settings) to 51 s (24 atoms, 243 k-points) on 16 vCPUs (AMD EPYC), summing to 4.1 min.", "r²SCAN relaxation, 2 runs (spin-polarised, 5 steps): 13 s (12 atoms, 200 k-points) and 30 s (24 atoms, 100 k-points) on 16 vCPUs (AMD EPYC).", "r²SCAN single point with band energies (24 atoms, 243 k-points, bands at 65 k-points, spin-polarised): 56 s on 16 vCPUs (AMD EPYC).", "Together these used 98 vCPU-minutes."]}}